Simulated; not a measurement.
{"formula": "RbV2O6H", "space_group": "C2/c", "property": "relaxed structure and formation energy", "method": {"name": "r²SCAN", "program": "dft", "known_error": "On oxides and halides in our tests, it missed measured formation enthalpies by 0.07 eV per atom and volumes by 1% on average. Its competing phases and elements may have used any of our builds. Put on one zero, their energies agreed within 0.13 meV per atom in nine of ten, but about one magnetic run in fifty ended in another state."}, "notes": ["DFT took every step of the relaxation. No distortion of lower symmetry was looked for, except any that an order of spins or orbitals brings, so the crystal may be unstable against one.", "The hull is built from a list of measured and predicted phases of these elements, in the same method. Most of those were relaxed by a learned potential and then loosely by DFT, which in a few left the potential's cell as it was.", "In our tests the cohesive energies of 22 transition metals missed by 0.4 eV per atom on average, and a compound carries its elements' errors in proportion.", "A label such as O1 counts that element's sites, in the structure's order.", "The formation energy is relative to bcc Rb, bcc V, O₂ molecules and H₂ molecules.", "Our list of phases has no other structure of this formula, so none was compared.", "In a chromate or an alkali metal's vanadate, the gap in r²SCAN can be too wide, as four were by 15 to 23% in our tests."], "caution": "Some of these results are doubtful; see the notes after them.", "structure": {"cell": {"a": 9.701, "b": 13.199, "c": 5.843, "beta": 105.68}, "sites": [["Rb", "4e", 0, 0.1596, 0.25], ["V", "8f", 0.2018, 0.4378, 0.1947], ["O", "8f", 0.1164, 0.0608, 0.7217], ["O", "8f", 0.1453, 0.3247, 0.127], ["O", "8f", 0.1452, 0.5204, 0.9454], ["H", "4e", 0, 0.9331, 0.25]], "relaxed_in": "r²SCAN", "before_relaxation": {"source": "a calculated one from the Alexandria database", "space_group": "C2/c", "cell": {"a": 10.559, "b": 13.227, "c": 5.979, "beta": 105.41}, "sites": [["Rb", "4e", 0, 0.1663, 0.25], ["V", "8f", 0.2238, 0.4348, 0.2007], ["O", "8f", 0.1062, 0.0669, 0.715], ["O", "8f", 0.1666, 0.3189, 0.1843], ["O", "8f", 0.1704, 0.4964, 0.9219], ["H", "4e", 0, 0.929, 0.25]]}}, "values": {"formation_energy_eV_per_atom": -2.237, "energy_above_hull_meV_per_atom": 81, "cohesive_energy_eV_per_atom": 5.18, "band_gap_eV": 3.53, "gap_is_direct": false, "least_direct_gap_eV": 3.54, "density_g_per_cm3": 2.62, "volume_Å3_per_atom": 18.01, "magnetic_order": "none", "dimensions_of_bonding": 3, "is_polar": false, "nearest_neighbours_Å": {"O–H": 1.19, "V–O": 1.6, "Rb–O": 2.79}, "neighbours": {"Rb": "6 O (2 at 2.79, 2 at 2.98 and 2 at 3.14 Å)", "V": "4 O (1 at 1.60, 1 at 1.70 and 2 at 1.78 Å) [VO₄ tetrahedron, uneven bonds, angles 107 to 113°]", "O1": "1 H at 1.19 Å, 1 V at 1.70 Å and 2 Rb at 2.98 and 3.14 Å", "O2": "1 V at 1.60 Å and 1 Rb at 2.79 Å", "O3": "2 V at 1.78 Å (140° apart)", "H": "2 O at 1.19 Å (172° apart)"}, "shortest_distances_of_other_pairs_Å": {"V–V": 3.35, "Rb–V": 3.93}, "lowest_mixture_of_other_formulas": [{"formula": "Rb3V5O14", "space_group": "P31m", "share_of_atoms": 0.55, "formation_energy_eV_per_atom": -2.55, "structure_is_from": "the Materials Project"}, {"formula": "RbV3O8", "space_group": "P2_1/m", "share_of_atoms": 0.3, "formation_energy_eV_per_atom": -2.53, "structure_is_from": "the Materials Project"}, {"formula": "H2O", "space_group": "Cmc2_1", "share_of_atoms": 0.15, "formation_energy_eV_per_atom": -1.045, "structure_is_from": "the Materials Project"}], "energy_above_that_mixture_meV_per_atom": 81, "lower_form_from_a_second_start": {"space_group": "C2/c", "cell": {"a": 10.434, "b": 12.521, "c": 5.306, "beta": 109.57}, "sites": [["Rb", "4e", 0, 0.2721, 0.25], ["V", "8f", 0.2481, 0.4283, -0.0491], ["O", "8f", 0.0843, 0.0984, 0.9675], ["O", "8f", 0.1627, 0.3289, -0.2141], ["O", "8f", 0.2046, 0.546, 0.7418], ["H", "4e", 0, 0.9071, 0.25]]}}, "notes_on_the_results": {"notes": ["The crystal's relaxation moved far from the starting structure.", "Through its 4 O, V shares corners with 2 V (V–O–V 140°). That count leaves out Rb.", "Started from a learned potential's guess instead, DFT relaxes the crystal into another form, with space group C2/c and 16.33 Å³ per atom, which is 20 meV per atom lower, and which the energy above the hull doesn't count.", "Neighbours in that form: Rb has 8 O at 2.87 to 3.50 Å [2 more O at 3.80 Å]. V has 4 O at 1.61 to 1.81 Å [VO₄ tetrahedron, uneven bonds]. O1 has 1 H at 1.20 Å, 1 V at 1.69 Å and 1 Rb at 2.94 Å. O2 has 1 V at 1.61 Å and 2 Rb at 2.87 and 3.50 Å. O3 has 2 V at 1.78 and 1.81 Å (127° apart) and 1 Rb at 3.13 Å. H has 2 O at 1.20 Å (173° apart). The shortest V–V distance is 3.20 Å and Rb–V 3.97 Å.", "The other values and the later notes are of the crystal, and not of that form.", "No moments survive from a start with parallel spins.", "The band gap is indirect, from a point near k = (0.2, 0.6, −0.24) to the zone-boundary point k = (0, 1, 0). The least direct gap lies at the zone-boundary point k = (0, 1, 0). Here k is in the reciprocal axes of the conventional cell."]}, "run_times": {"relaxation_and_ground_state": ["The learned potential PET-OMat, first guess at the structure, which DFT may not use (20 atoms): 10 s on 4 vCPUs (AMD EPYC).", "r²SCAN single point, 2 runs (20 atoms, 24 k-points, spin-polarised): 34 to 39 s each on 4 vCPUs (Intel Xeon).", "r²SCAN single point, 2 runs (20 atoms): 6 s (120 k-points) and 12 s (135 k-points) on 16 vCPUs.", "r²SCAN relaxation, 5 runs (20 atoms): from 6 s (30 k-points, 2 steps) to 17 s (30 k-points, 11 steps) on 16 vCPUs (Intel Xeon), summing to 57 s.", "r²SCAN single point with band energies, 2 runs (20 atoms, 30 k-points): 14 s (bands at 33 k-points) and 16 s (bands at 91 k-points) on 16 vCPUs (Intel Xeon).", "Together these used 34 vCPU-minutes."]}}